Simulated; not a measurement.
{"formula": "KFeScS3", "space_group": "P2_1/m", "property": "refractive index and optical absorption", "method": {"name": "r²SCAN by independent particles, moved to HSE06's gap, without excitons, local fields, phonons or spin–orbit coupling", "program": "dft", "known_error": "We have no test on magnets, and in our tests on 54 other crystals with direct gaps over 1.2 eV, it missed the refractive index measured below the gap by 3% on average."}, "notes": ["HSE06 can open a false gap in a magnetic chalcogenide, pnictide or intermetallic compound of V, Cr, Fe, Co or Ni that is really a metal, or make a real gap far too wide: in one of our tests three times the measured one.", "The onsets share the error of HSE06's gap. In our tests on 44 magnetic insulators of 3d metals, HSE06 missed the measured gap, mostly an edge of absorption, by 0.7 eV on average, and was usually too wide.", "The remaining notes are on the crystal's structure and ground state.", "r²SCAN's large moments can open a gap in a chalcogenide or pnictide of Fe, Co or Ni that is really a metal, as FeSe is, though a real gap may also be over twice as wide.", "r²SCAN can choose the wrong magnetic order, or give one to a crystal that really has none.", "r²SCAN puts the magnetic metals Cr, Fe and Co too low in energy beside many of their compounds, so this crystal's energy above the hull may be too high."], "caution": "Some of these results are doubtful; see the notes after them.", "structure": {"cell": {"a": 8.576, "b": 3.778, "c": 9.13, "beta": 109.43}, "sites": [["K", "2e", 0.2074, 0.25, 0.2315], ["Fe", "2e", 0.0755, 0.25, 0.5951], ["Sc", "2e", 0.6632, 0.25, 0.1397], ["S", "2e", 0.1239, 0.25, 0.8557], ["S", "2e", 0.5353, 0.25, 0.847], ["S", "2e", 0.7923, 0.25, 0.4592]], "relaxed_in": "r²SCAN", "starting_structure": "a calculated one from the Open Quantum Materials Database"}, "values": {"refractive_index_at_long_wavelengths": 2.44, "electronic_permittivity": 5.95, "refractive_index_at_589_nm": 2.35, "refractive_index_at_589_nm_by_polarisation": {"at 29° from b": 1.48, "at 28° from a": 2.16, "at 54° from c": 3.18}, "birefringence_at_long_wavelengths": 0.645, "birefringence_at_589_nm": 1.695, "abbe_number": null, "onset_of_direct_absorption_at_1_per_μm_eV": 1.73, "onset_above_band_gap_eV": 0.01, "onset_of_direct_absorption_at_10_per_μm_eV": 1.73, "direct_absorption_at_589_nm_per_μm": 8.4, "efficiency_of_an_ideal_solar_cell_0.5_μm_thick_by_direct_absorption_percent": 27.3}, "ground_state": {"method": "r²SCAN", "program": "dft", "energy_above_hull_meV_per_atom": 11, "magnetic_order": "antiferromagnetic"}, "notes_on_the_results": {"notes": ["Every transition is moved up by 1.51 eV, which makes the least direct gap 1.73 eV, as in HSE06. That is also its band gap, to within 0.02 eV.", "The transition across r²SCAN's least direct gap is weak: its Kane energy 2|p|²/m is 0.04 eV, as a mean over polarisations. The first transition at that point whose mean Kane energy is 1 eV or more lies 2.86 eV higher. But absorption is strong just above that gap, so the transition across the least direct gap doesn't describe the edge.", "The polarisations' onsets lie close together: their spread, from where one reaches 1 per μm to where all do, is 0.03 eV.", "Up to 9 eV, the mean ε₂, smoothed by 0.1 eV, has 6 peaks, of which the lowest in energy and the most prominent are 6.5 at 1.8 eV, 3.2 at 3.7 eV, 4.5 at 5.1 eV and 5.6 at 6.7 eV.", "Light of 589 nm lies above the direct gap, so the index there is the real part of a complex one, which we haven't tested and which can change fast with the wavelength. The mean index rises by 1.5967 from 656 to 486 nm, for an Abbe number of 0.9, which doesn't count, since the crystal absorbs at or near those wavelengths.", "Sunlight (AM1.5G) offers 21.9 mA/cm² above the band gap of 1.72 eV, of which a film 500 nm thick on a mirror, with no reflection at its front, absorbs 20.9. With only the radiative loss of a perfect absorber with that gap, a film's efficiency would be 27.3%. That is as uncertain as the absorption near the edge.", "The shift exceeds the gap that it corrects, so the strength of the absorption near the edge is uncertain. Where that absorption is strong, the index is uncertain too, even at long wavelengths. In a magnet one shift for all transitions is crude, and those within an ion's own shell, which colour many such crystals, are missing. Its magnetic order, with its orbitals, has less symmetry than the given structure, and so adds to any difference between polarisations. Domains, or warmth, would average that part out.", "The remaining notes are on the crystal's structure and ground state.", "In its magnetic order, a distortion strains the crystal by up to 0.6% and shifts atoms by up to 0.08 Å, which is averaged out in the structure that is given."]}, "run_times": {"this_property": ["HSE06 single point with band energies, 2 runs (48 atoms, 6 k-points, bands at 6 k-points, spin-polarised): 2.2 to 3.3 min each on 32 vCPUs (Intel Xeon).", "PBEsol+U single point, 2 runs (48 atoms, 4 k-points, spin-polarised): 35 to 68 s each on 4 vCPUs (Intel Xeon).", "PBEsol+U search for the lowest filling of the orbitals (48 atoms, 4 k-points, spin-polarised, light settings): 6.8 min on 16 vCPUs (Intel Xeon).", "r²SCAN single point with independent-particle optics (48 atoms, 48 k-points, 501 bands, k·p interpolation between the k-points, spin-polarised): 5.1 min on 16 vCPUs (AMD EPYC).", "r²SCAN single point with independent-particle optics (48 atoms, 48 k-points, 1 k-point for the optics, 139 empty bands, spin-polarised): 7.5 min on 16 vCPUs (Intel Xeon).", "Together these used 8.3 vCPU-hours."]}}